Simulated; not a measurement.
{"formula": "KYbSiS4", "space_group": "P2_1", "property": "an insulator's band gap by Slater's half-occupation idea, a semilocal stand-in for GW", "method": {"name": "the DFT-1/2 method, starting from the crystal as relaxed in r²SCAN", "program": "VASP 6.6.1", "in_general": "Ferreira, Marques and Teles's method (2008) adds to PBEsol the change in an atom's potential on losing half an electron, cut off to give the widest gap. It is self-consistent, without spin–orbit coupling. Against Tran and Blaha's measured gaps (2017), ours average 0.3 eV too wide for 32 semiconductors (at worst 1.0), and too narrow for five wide-gap oxides (0.5), seven wide-gap halides (1.0), and copper(I) oxide and halides (0.9). Quantum ESPRESSO 7.5's atomic code gives that change in the potential, and VASP the levels. Our own scripts trim the change, add it to the PAW data, choose the shells and radii, and find the band edges."}, "structure": {"cell": {"a": 6.398, "b": 6.619, "c": 8.54, "beta": 107.35}, "sites": [["K", "2a", 0.2347, 0, 0.4359], ["Yb", "2a", 0.2658, 0.97, 0.947], ["Si", "2a", 0.2797, 0.5182, 0.1737], ["S", "2a", 0.0735, 0.5758, 0.9329], ["S", "2a", 0.0827, 0.5195, 0.3313], ["S", "2a", 0.4779, 0.2479, 0.7804], ["S", "2a", 0.4717, 0.2515, 0.1973]], "relaxed_in": "r²SCAN", "starting_structure": "a measured one from the Crystallography Open Database"}, "values": {"band_gap_in_PBEsol-1/2_in_eV": null, "excess_of_the_least_direct_gap_over_the_band_gap_in_PBEsol-1/2_in_eV": null}, "notes_on_the_results": {"notes": ["Band gap in PBEsol-1/2, by VASP, on the structure and in the magnetic order that r²SCAN gave: not settled, since the electrons did not reach self-consistency."]}, "run_times": {"this_calculation": ["VASP, PBEsol-1/2 ground state and band-edge search, with the coarser runs that choose the correction, with its SCF unconverged (28 atoms, 36 k-points, spin-polarised): 5.6 h on 16 vCPUs (AMD EPYC)."]}}